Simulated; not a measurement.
{"formula": "SrSn2P2", "space_group": "P-3m1", "property": "electric field gradients and quadrupole couplings", "method": {"name": "r²SCAN+rVV10", "program": "dft", "known_error": "In our tests on 74 crystals, 83 quadrupole couplings of various elements lay typically 10% from the measured ones, and within 25% four times in five, though small ones can be far off."}, "notes": ["The gradients are for atoms at rest. Vzz is the tensor's principal value of largest size. A coupling is the size of eQVzz/h, for the isotope's tabulated quadrupole moment Q (Stone, IAEA, INDC(NDS)-0833, 2021).", "Spin–orbit coupling is left out, which can move the gradients at and beside Sn. In our tests it moved some heavy elements' by next to nothing, and Bi's in Bi₂Se₃ by over half."], "caution": "Some of these results are doubtful; see the notes after them.", "values": {"sites": {"Sr": {"Vzz_1e21_V_per_m2": -0.98, "asymmetry": 0.0, "Vzz_axis": "along c", "isotope": "87Sr", "quadrupole_coupling_size_MHz": 7.23, "highest_NQR_line_MHz": 1.2}, "Sn": {"Vzz_1e21_V_per_m2": -10.0, "asymmetry": 0.0}, "P": {"Vzz_1e21_V_per_m2": -2.44, "asymmetry": 0.0}}}, "structure": {"cell": {"a": 4.019, "c": 9.739}, "sites": [["Sr", "1a", 0, 0, 0], ["Sn", "2d", "1/3", "2/3", 0.3437], ["P", "2d", "1/3", "2/3", 0.7975]], "relaxed_in": "r²SCAN+rVV10", "starting_structure": "a calculated one from the Open Quantum Materials Database"}, "ground_state": {"method": "r²SCAN+rVV10", "program": "dft", "energy_above_hull_meV_per_atom": 38, "magnetic_order": "none"}, "notes_on_the_results": {"notes": ["At Sn and P, a coarser mesh of k-points may change the gradient by up to a quarter, or by 0.04 × 10²¹ V/m² where it is small.", "The remaining notes are on the crystal's structure and ground state.", "The crystal lies 38 meV per atom above another structure of this formula, one built by analogy with a form of SrSn₂As₂, in space group R-3m.", "The ground state's bands, in r²SCAN+rVV10, touch or overlap only slightly, and that functional can close a real gap."]}, "run_times": {"this_property": ["r²SCAN+rVV10 single point with electric field gradients, 2 runs (5 atoms): 6 s (1,701 k-points) and 7 s (3,087 k-points) on 16 vCPUs (AMD EPYC)."]}}